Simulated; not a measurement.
{"step": "TiF4* + Al* → TiF3* + AlF*", "face": "γ-TiAl(110)", "about": "Part of a network of reactions for the thermal atomic layer deposition of TiAl on itself. The slab was cut from the crystal at rev-vdW-DF2's lattice (a = 2.808, c = 4.064 Å), and is 8.4 Å thick, with its lowest 57% of atoms held and Al outermost. Its indices are those of the usual four-atom cell, whose a is √2 times that one. In rev-vdW-DF2 it had the lowest surface energy, by only 1 to 3%, of 8 endings of 5 low-index faces that aren't polar, each in its smallest cell, at chemical potentials midway between those of the film's equilibria with its two neighbouring solids. In rev-vdW-DF2's tests of this slab with Cl, CO and an adatom, a finer k-mesh than the energies' moved an energy of adsorption by up to 0.02 eV (1.3%), a wider cell (where the site was the same) by 0.02 eV (1.4%), and more held layers by 0.09 eV (6.0%), where the percentages are of those energies' mean size. The film is taken to be this form of the crystal, though it may grow in another, or be amorphous. The clean slab has no moment in rev-vdW-DF2, but r²SCAN+rVV10 has a magnetic state that is 5 meV an atom lower, which isn't used.", "method": "Plane-wave PAW DFT in our DFT code. rev-vdW-DF2 made the structures and vibrations, from starts that learned potentials proposed, and r²SCAN+rVV10, optB88-vdW and RPBE are single points on those structures. optB88-vdW is close kin to rev-vdW-DF2, so their agreement shows little, and RPBE has no dispersion, so it binds large fragments too weakly. A star marks what is adsorbed. Each fragment is alone in its cell on a clean face, where a film that grows is crowded and rough. Energies are electronic, with no zero-point energy unless they say so. The slab is Al48Ti36, with its lowest 48 atoms held, in a cell of 1.37 nm² by 25 Å, with a dipole correction. Its k-mesh is 2×2 shifted for structures and 3×3 for energies, which are extrapolated from a Gaussian smearing of 0.2 eV. Each energy had a search for lower electronic states. rev-vdW-DF2's also tested for a magnet, and the other methods have spin only where it found one. Wavenumbers are with the slab held still, so by the reduced mass the stretch of a bond to one of its atoms is too low, by up to about half where that atom is much the lighter. Reactants and products are each at their lowest found, and apart, from runs that aren't among those timed here. For a metal complex that any cycle doses, a whole silane, H2, O2, O3 and N2O, that is only among the forms in which it lands from the gas. Atoms count as bonded within 1.22 times the sum of their covalent radii plus 0.1 Å, and hollows of different stacking aren't told apart.", "search": "The learned potential PET-MAD began 18 scans and 40 guesses with the bonds half made, and refined the lowest, which it also tried at 24 other places. Another learned potential climbed from 32 copies of the lowest tops. DFT tried 3 of the lowest paths, and a lower one may exist. Moves between sites and conformers are taken to be faster than the step. One calculator jumped between all these structures, which is the likely cause of any warning on its trajectory's energy.", "known_errors": ["Against 15 barriers of small molecules on Ru, Rh, Ir and NiAl, derived from measurements (three are those of functionals that match molecular beams, one of them RPBE), the mean absolute error was 0.41 eV (46% of the mean size) in rev-vdW-DF2, 0.50 (55%) in r²SCAN+rVV10, 0.35 (39%) in optB88-vdW and 0.16 (18%) in RPBE. On average rev-vdW-DF2 put the 7 from the gas 0.56 eV (77%) too low, the 5 splittings on the surface 0.29 eV (31%) too low and the 3 recombinations 0.28 eV (22%) too high. In rev-vdW-DF2, 29 differences between them of over 0.2 eV (0.87 on average) were 58% off, and 86% had the right sign. So rev-vdW-DF2 missed our pass mark (0.2 eV and 25%, with differences under 50% off and 85% right in sign). RPBE met it. Trends between faces are barely tested. No measured case had a halogen, a precursor or a large ligand, or was on Mo or a silicide.", "In all 26 whole reactions that were checked against tabulated enthalpies (of metal halides, carbonyls and RuO₄), all four methods put the way from the gaseous precursor to the film too far uphill, by a mean 1.6 to 1.9 eV a molecule (47% to 57% of the mean size). Their spread doesn't show this error, and how it's shared among the steps is unknown.", "A random 162 steps were searched again on PET-MAD alone, about three times as hard and from another seed. In rev-vdW-DF2 its top was over 0.1 eV lower (about 14% of a typical barrier) in 24, and that much higher in 11. Only 10 of the lower ones were converged saddles that lead to the products, and those were at most 0.5 eV lower.", "As a test of the program alone, VASP made r²SCAN+rVV10 single points on the same structures for 1099 steps of smaller fragments without spin. Its barriers differed from our DFT code's by a mean 0.004 eV (0.6% of their mean size), and by at most 0.03."], "outcome": "The top is a saddle that was converged on DFT's forces, with a negative curvature along its mode. DFT relaxations from its two sides gave the structures before and after it. Those could stop at 0.05 eV/Å, so either may be a shelf and no true minimum. It's the highest point of a path of several stages, not all of which DFT followed.", "top_above_the_reactants_eV": {"rev-vdW-DF2": 0.4, "r²SCAN+rVV10": 0.48, "optB88-vdW": 0.42, "RPBE": 0.49, "range": "0.09 eV, 20% of their mean size (0.08 eV without RPBE)"}, "reaction_energy_eV": {"rev-vdW-DF2": 0.04, "r²SCAN+rVV10": 0.05, "optB88-vdW": 0.06, "RPBE": -0.15, "range": "0.21 eV, of values near zero (0.02 eV without RPBE)", "signs": "differ, but only by RPBE's"}, "rates": {"about": "By transition-state theory, at kT/h over the highest in free energy of the top and the two sides, with no tunnelling, diffusion or count of equivalent paths. Where two fragments meet, a constant is per site, and is to be multiplied by both coverages. The adsorbate's atoms vibrate harmonically on a rigid slab, with imaginary modes and those under 50 cm⁻¹ raised to that, which understates the entropy of what is loosely bound.", "°C": [200, 300, 400], "forward": {"rev-vdW-DF2_zero_point_change_to_the_top_eV": -0.02, "rev-vdW-DF2_prefactor_over_the_top_at_300_°C_per_s": "5.3e+12", "log10_rate_constant_per_s": {"rev-vdW-DF2": [8.6, 9.4, 9.9], "r²SCAN+rVV10": [7.8, 8.7, 9.3], "optB88-vdW": [8.4, 9.2, 9.7], "RPBE": [7.6, 8.5, 9.2], "range": [1.0, 0.9, 0.7], "range_without_RPBE": [0.8, 0.7, 0.6]}}, "backward": {"rev-vdW-DF2_zero_point_change_to_the_top_eV": -0.01, "rev-vdW-DF2_prefactor_over_the_top_at_300_°C_per_s": "7.4e+11", "log10_rate_constant_per_s": {"rev-vdW-DF2": [8.1, 8.8, 9.2], "r²SCAN+rVV10": [7.4, 8.2, 8.7], "optB88-vdW": [8.2, 8.8, 9.3], "RPBE": [5.1, 6.3, 7.1], "range": [3.1, 2.5, 2.2], "range_without_RPBE": [0.8, 0.6, 0.6]}}}, "in_rev-vdW-DF2": {"apart": {"TiF4*": "Ti to 4 Al and 1 Ti; F to 1 Al (×4)", "Al*": "Al to 4 Al and 1 Ti", "AlF*": "Al to 4 Al and 1 Ti", "TiF3*": "Ti to 4 Al and 1 Ti; F to 1 Al (×3)"}, "along_the_path": {"before": {"eV_against_the_top_on_the_structures_mesh": -0.45, "parting_Ti1–F2_Å": 1.99, "forming_F2–Al6_Å": 4.56, "bonded": "Ti to 4 Al and 1 Ti; F to 1 Al (×4); Al to 4 Al and 1 Ti"}, "top": {"eV_against_the_top_on_the_structures_mesh": 0.0, "parting_Ti1–F2_Å": 1.97, "forming_F2–Al6_Å": 2.32, "bonded": "Ti to 4 Al and 1 Ti; F to 1 Al (×4); Al to 3 Al and 2 Ti"}, "after": {"eV_against_the_top_on_the_structures_mesh": -0.27, "parting_Ti1–F2_Å": 2.11, "forming_F2–Al6_Å": 1.81, "bonded": "Ti to 4 Al and 1 Ti; F to 1 Al (×3); Al to 4 Al and 2 Ti"}}, "at_the_top": {"bonds_to_the_slab_Å": {"Ti1–Ti(s)": [2.68], "Ti1–Al(s)": [2.83, 2.83, 2.86, 2.95], "F2–Al(s)": [2.33], "F3–Al(s)": [1.87], "F4–Al(s)": [1.87], "F5–Al(s)": [1.85], "Al6–Al(s)": [2.55, 2.62, 3.08], "Al6–Ti(s)": [2.66, 3.12]}, "own_bonds_Å": {"Ti1–F2": 1.97, "Ti1–F3": 1.99, "Ti1–F4": 2.0, "Ti1–F5": 2.03, "F2–Al6": 2.32}, "bader_charge_e": -2.24, "bader_charges_e": {"Ti1": 1.31, "F2": -0.85, "F3": -0.85, "F4": -0.85, "F5": -0.87, "Al6": -0.13}, "work_function_eV": {"clean": 4.29, "with_it": 4.48}, "d_band_centre_of_the_bonded_atoms_when_clean_eV": 1.13, "largest_move_of_a_slab_atom_Å": 0.24, "wavenumbers_cm-1": "139i 93 103 127 149 178 186 195 223 238 245 288 315 337 390 429 452 465", "structure_Å": "Ti1 0.00 0.00 1.44; F2 -1.04 1.57 2.03; F3 1.35 -1.40 1.87; F4 -1.53 -1.19 1.91; F5 1.61 1.17 1.87; Al6 -0.17 3.51 1.11; Ti(s) -0.03 -0.03 -1.24; Al(s) -2.13 -1.42 0.16; Al(s) 1.97 -1.53 0.12; Al(s) -2.14 1.42 -0.01; Al(s) 2.07 1.39 0.10; Ti(s) -0.09 5.54 -1.26; Ti(s) -0.03 2.74 -1.43; Al(s) -2.37 4.18 0.00; Al(s) 2.11 4.19 0.01"}}, "doubts": ["Some of these results are doubtful; see the notes after them."], "notes_on_the_results": {"doubts": ["TiF3* has a moment, but r²SCAN+rVV10 would make the whole slab a magnet. So that method ran without spin, and its energy includes rev-vdW-DF2's change with spin, of -0.01 eV.", "TiF3* has a moment in RPBE that differs from rev-vdW-DF2's by over 2 μB, so that energy may include the slab's own magnetism."]}, "run_times": ["a search for a fragment's poses with the learned potential PET-MAD (89 atoms): 943 s on 16 vCPUs (AMD EPYC).", "a search for a step's saddles with the learned potential PET-MAD (90 atoms): 825 s on 16 vCPUs (AMD EPYC).", "rev-vdW-DF2 search for a saddle and its ends in our DFT code, with the learned potential PET-MAD choosing the steps, 2 runs (90 atoms): 372 to 1,343 s each on 16 vCPUs (AMD EPYC).", "rev-vdW-DF2 relaxation of a slab in our DFT code (84 atoms): 24 s on 16 vCPUs (AMD EPYC).", "rev-vdW-DF2 single point on a slab in our DFT code, with a search for lower electronic states, 3 runs (84 to 90 atoms): 22 to 260 s each on 16 vCPUs (AMD EPYC).", "r²SCAN+rVV10 single point on a slab in our DFT code, with a search for lower electronic states, 2 runs (84 to 90 atoms): 85 to 311 s each on 16 vCPUs (AMD EPYC, Intel Xeon).", "optB88-vdW single point on a slab in our DFT code, with a search for lower electronic states, 2 runs (84 to 90 atoms): 35 to 53 s each on 16 vCPUs (AMD EPYC).", "RPBE single point on a slab in our DFT code, with a search for lower electronic states, 2 runs (84 to 90 atoms): 26 to 42 s each on 16 vCPUs (AMD EPYC).", "searches for saddles and their ends with a learned potential, and not DFT (90 atoms): 10 s on one shared H100.", "rev-vdW-DF2 force constants of an adsorbate by finite differences in our DFT code (90 atoms): 1,007 s on 16 vCPUs (Intel Xeon)."]}